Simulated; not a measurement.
{"material": "amorphous SiO₂/largely crystalline HfO₂ with an oxide layer of 75% Y and 25% W", "family": "dipole layers between amorphous silica and largely crystalline hafnia", "design": {"dopant": "Y", "codopant": "W", "share": 25}, "added_cations_1e14_per_cm2": {"W": 1.81, "Y": 5.44}, "method": "Learned potentials made this structure. NEP89 quenched the two films, and PET-MAD relaxed them, and then, with every mass set to 25 u, melted the middle of the stack at 5000 K, held it at 3200 K for 4.5 ps, cooled it to 1400 K in 9 ps and then to 100 K, and relaxed it. r²SCAN at 500 eV (PAW, Γ point, dipole correction) then relaxed it for up to 12 steps, towards 0.12 eV/Å. Atoms tagged 0 stayed where the potentials put them, and those tagged 2 moved as one body. The undoped stacks' and crystalline oxides' values were calculated beforehand in the DFT code, with the same PAW files. A threshold shift is the vacuum step of a blank, which is the same stack with a layer of HfO₂, less this stack's.", "check_against_measurements": "This method missed its check: for six elements, differences between mean shifts were 0.32 V off, where 0.25 was allowed and predicting no change gives 0.44. That supports a large change's direction, and not its size. The other quantities are unchecked. No measured shift was compared for W. Measured with Y alone, in other stacks: −0.14 V for 0.1 nm of its oxide, and −0.22 V for 0.7 nm (Zheng et al., IEEE Transactions on Electron Devices, 2022).", "limits": "There is no silicon channel, gate metal or fixed charge, and the layer was put at the interface by hand. The potentials have no explicit long-range electrostatics. PET-MAD's energies favour large dipoles more than r²SCAN's do, so it probably exaggerates differences between layers. The slab's free faces can set its gap. The melt's height is fixed by an assumed volume for each oxide, which the added thickness mostly repeats.", "note": "This is one small glass. Its step scatters from glass to glass by 0.6 to 1.2 V, depending on the layer, so only the mean of many is a prediction. A state's shares are as the DFT code divides it among the atoms, and another division would give other shares.", "zero_of_the_shifts": "The blank only adds HfO₂ to HfO₂, which should shift nothing, yet its vacuum step lies 0.26 ± 0.05 V from that of the stack with no layer, for an unknown cause. So the zero of these shifts is unsure by about that much, and those from the blank were mostly more negative than the measured ones.", "threshold_shift_of_all_cells_V": {"mean": -0.401, "standard_error": 0.072, "cells": 128, "mean_from_the_stack_with_no_layer": -0.137}, "r2SCAN": {"vacuum_step_hafnia_less_silica_eV": 0.759, "slab_gap_eV": 1.948, "highest_filled_state_shares": {"O": 0.96, "Si": 0.0, "Hf": 0.04, "Y": 0.0, "W": 0.0}, "lowest_empty_state_shares": {"O": 0.37, "Si": 0.0, "Hf": 0.05, "Y": 0.02, "W": 0.56}, "threshold_shift_V": -1.757, "largest_force_left_eV_per_angstrom": 0.118, "dopants": {"W": {"effective_coordination_number": 4.87, "oxygen_bond_angstrom": 1.844, "share_of_its_oxygens_on_Si": 0.0, "share_of_its_oxygens_on_Hf": 0.7}, "Y": {"effective_coordination_number": 5.15, "oxygen_bond_angstrom": 2.258, "share_of_its_oxygens_on_Si": 0.37, "share_of_its_oxygens_on_Hf": 0.56}}, "Si_O_Si_bridges": 43, "oxygens_on_one_Si": 10, "O_O_bonds": 0}, "structure_from_the_learned_potentials": {"cell_angstrom": [10.5, 10.5, 30.0], "elements": "O O Si Si Si Si O Si O O O Si O O O O O O O O Si Si Si Si O O O O O O O Si O O O O O O Si O Si O O O Si Si Si Si O O Si Si Si O O O Si O O O O O O Si Si Si O O O O O O Hf O O O Hf O Hf O O Hf Hf O Hf O O O O Hf O Hf Hf O O O O O O O O O O O O O O O O Hf O O Hf Hf O Hf O O O O Hf Hf Hf O Hf Hf Hf Hf O O O O O O Hf O O O O Hf Hf O O Hf O Y O O Y W O Y O O O O O O W O Y Y O Y O O O", "tags": "01000011111001110101001001000010001001101101101111101111101100010011000011211122222122212221112211222121211111121222211212121221121122211211212111111111111111111111111", "positions_angstrom": [[1.488, 1.186, 7.102], [3.302, 1.367, 9.956], [5.208, 3.607, 6.446], [2.001, 6.512, 8.667], [0.108, 1.765, 7.796], [2.524, 10.424, 6.876], [9.582, 0.106, 13.286], [4.494, 1.024, 14.047], [0.341, 4.648, 12.232], [4.977, 0.771, 12.52], [5.996, 3.761, 12.775], [10.142, 4.735, 8.096], [2.964, 9.984, 8.395], [9.328, 9.606, 10.802], [4.651, 9.594, 10.43], [8.518, 8.133, 12.82], [0.076, 7.246, 5.302], [6.853, 5.997, 11.92], [6.92, 10.474, 6.314], [5.749, 8.756, 12.67], [5.449, 0.636, 6.648], [6.545, 5.991, 6.587], [0.201, 4.378, 13.878], [3.738, 6.014, 6.311], [5.057, 3.62, 8.062], [6.67, 3.898, 10.12], [7.717, 6.801, 5.832], [5.443, 2.107, 5.969], [2.614, 6.814, 5.478], [1.752, 9.341, 5.944], [2.128, 7.295, 10.098], [5.653, 4.68, 9.125], [9.348, 0.839, 7.287], [1.266, 7.563, 7.671], [7.27, 8.004, 10.483], [9.539, 5.99, 7.276], [3.376, 6.123, 7.896], [2.967, 8.301, 12.23], [9.633, 4.743, 11.118], [9.103, 8.836, 6.417], [5.62, 10.043, 11.719], [0.527, 1.63, 9.376], [10.342, 3.314, 7.316], [1.593, 9.973, 10.525], [6.934, 4.312, 11.654], [9.23, 7.217, 6.232], [2.114, 2.31, 13.14], [7.998, 7.109, 11.62], [9.85, 4.352, 17.161], [9.501, 4.309, 9.556], [1.722, 1.084, 10.352], [4.172, 0.146, 9.273], [1.797, 8.526, 11.159], [8.477, 3.899, 11.871], [9.291, 6.342, 11.072], [0.522, 8.351, 12.17], [9.682, 9.315, 12.388], [7.96, 9.428, 8.511], [1.445, 1.751, 11.788], [6.937, 0.044, 10.896], [6.523, 4.466, 6.02], [3.907, 4.44, 5.883], [3.986, 0.092, 6.128], [7.886, 9.482, 10.103], [1.427, 7.761, 6.054], [8.323, 10.082, 7.085], [4.66, 5.445, 10.142], [0.839, 2.818, 14.08], [5.176, 6.732, 6.121], [1.083, 5.178, 8.707], [6.45, 5.825, 8.238], [5.37, 0.556, 8.268], [2.184, 4.065, 19.618], [5.239, 0.052, 15.127], [7.511, 4.159, 22.875], [5.038, 2.396, 14.672], [3.41, 0.074, 19.636], [2.591, 5.405, 21.028], [7.512, 7.94, 24.254], [0.516, 6.693, 22.673], [4.012, 4.165, 22.885], [5.762, 5.276, 23.159], [4.01, 7.943, 24.26], [8.248, 9.118, 18.85], [5.762, 0.032, 23.167], [0.512, 4.164, 22.885], [9.261, 1.394, 24.647], [10.004, 1.067, 16.571], [2.26, 1.399, 24.654], [4.011, 2.695, 24.278], [5.762, 1.396, 24.645], [3.083, 8.315, 17.289], [6.32, 9.198, 18.711], [0.475, 3.205, 20.24], [2.262, 9.091, 24.691], [2.261, 3.844, 24.698], [9.234, 4.116, 14.461], [3.392, 8.247, 19.387], [9.258, 3.839, 24.696], [0.514, 9.418, 22.875], [4.004, 1.446, 22.692], [5.999, 7.65, 20.022], [2.26, 6.649, 24.638], [2.105, 10.445, 21.09], [7.51, 1.441, 22.689], [2.676, 2.0, 19.432], [1.208, 7.758, 17.015], [0.548, 0.456, 18.772], [5.477, 5.0, 15.989], [0.878, 5.776, 17.029], [7.422, 6.618, 14.731], [4.0, 6.694, 22.674], [5.958, 1.632, 16.459], [0.513, 7.941, 24.259], [5.764, 9.087, 24.686], [2.262, 0.037, 23.172], [7.512, 9.414, 22.868], [9.289, 6.8, 16.572], [2.104, 3.826, 17.554], [4.01, 9.418, 22.875], [0.575, 1.233, 20.651], [0.511, 2.694, 24.279], [9.448, 4.225, 19.203], [9.263, 6.644, 24.627], [7.346, 6.191, 20.447], [9.262, 5.275, 23.159], [2.261, 5.281, 23.163], [4.12, 6.628, 20.478], [5.691, 5.327, 21.021], [5.765, 3.841, 24.697], [3.377, 8.531, 15.273], [9.355, 0.379, 20.75], [5.76, 6.647, 24.625], [0.513, 1.446, 22.692], [7.511, 2.692, 24.275], [0.769, 5.468, 18.985], [6.933, 0.468, 17.69], [9.26, 9.084, 24.684], [10.414, 8.256, 14.572], [4.52, 4.363, 13.963], [9.263, 0.031, 23.168], [3.045, 10.371, 17.627], [7.51, 6.688, 22.671], [8.999, 0.49, 18.523], [4.234, 6.317, 13.552], [7.909, 4.829, 16.274], [5.305, 10.429, 19.948], [7.708, 5.307, 18.663], [1.578, 1.546, 17.278], [3.998, 4.53, 17.011], [5.297, 8.327, 17.177], [2.003, 7.464, 14.111], [7.501, 2.624, 15.868], [3.1, 3.526, 12.844], [7.808, 9.179, 15.57], [4.766, 2.856, 17.493], [3.06, 6.185, 16.756], [2.846, 1.105, 14.003], [8.79, 7.783, 15.164], [3.204, 3.939, 15.477], [5.525, 8.267, 14.979], [4.675, 7.062, 11.503], [9.058, 5.27, 20.95], [9.247, 1.766, 14.751], [0.982, 5.516, 14.733], [8.724, 2.408, 18.952], [3.986, 5.137, 18.874]]}, "structure_after_r2SCAN": {"cell_angstrom": [10.5, 10.5, 30.0], "elements": "O O Si Si Si Si O Si O O O Si O O O O O O O O Si Si Si Si O O O O O O O Si O O O O O O Si O Si O O O Si Si Si Si O O Si Si Si O O O Si O O O O O O Si Si Si O O O O O O Hf O O O Hf O Hf O O Hf Hf O Hf O O O O Hf O Hf Hf O O O O O O O O O O O O O O O O Hf O O Hf Hf O Hf O O O O Hf Hf Hf O Hf Hf Hf Hf O O O O O O Hf O O O O Hf Hf O O Hf O Y O O Y W O Y O O O O O O W O Y Y O Y O O O", "tags": "01000011111001110101001001000010001001101101101111101111101100010011000011211122222122212221112211222121211111121222211212121221121122211211212111111111111111111111111", "positions_angstrom": [[1.488, 1.186, 7.102], [3.282, 1.336, 9.969], [5.208, 3.607, 6.446], [2.001, 6.512, 8.667], [0.108, 1.765, 7.796], [2.524, 10.424, 6.876], [9.544, -0.088, 13.337], [4.498, 0.78, 14.063], [0.32, 4.458, 12.23], [4.973, 0.559, 12.536], [5.964, 3.6, 12.723], [10.142, 4.735, 8.096], [2.964, 9.984, 8.395], [9.337, 9.506, 10.797], [4.617, 9.539, 10.383], [8.393, 8.031, 12.737], [0.076, 7.246, 5.302], [6.829, 5.864, 11.888], [6.92, 10.474, 6.314], [5.681, 8.526, 12.595], [5.449, 0.636, 6.648], [6.545, 5.991, 6.587], [0.146, 4.131, 13.862], [3.738, 6.014, 6.311], [5.057, 3.62, 8.062], [6.663, 3.852, 10.079], [7.717, 6.801, 5.832], [5.443, 2.107, 5.969], [2.614, 6.814, 5.478], [1.752, 9.341, 5.944], [2.104, 7.242, 10.121], [5.653, 4.68, 9.125], [9.348, 0.839, 7.287], [1.266, 7.563, 7.671], [7.32, 7.846, 10.355], [9.539, 5.99, 7.276], [3.376, 6.123, 7.896], [2.888, 8.08, 12.359], [9.618, 4.614, 11.121], [9.103, 8.836, 6.417], [5.587, 9.848, 11.692], [0.532, 1.546, 9.374], [10.342, 3.314, 7.316], [1.64, 9.867, 10.59], [6.92, 4.186, 11.636], [9.23, 7.217, 6.232], [2.134, 2.131, 13.167], [7.96, 6.983, 11.562], [9.859, 3.885, 17.084], [9.504, 4.255, 9.533], [1.714, 0.981, 10.369], [4.172, 0.146, 9.273], [1.774, 8.418, 11.252], [8.454, 3.751, 11.828], [9.294, 6.21, 11.114], [0.469, 8.247, 12.223], [9.592, 9.155, 12.397], [7.96, 9.428, 8.511], [1.434, 1.62, 11.81], [6.933, -0.136, 10.935], [6.523, 4.466, 6.02], [3.907, 4.44, 5.883], [3.986, 0.092, 6.128], [7.897, 9.359, 10.1], [1.427, 7.761, 6.054], [8.323, 10.082, 7.085], [4.615, 5.379, 10.12], [0.84, 2.614, 14.074], [5.176, 6.732, 6.121], [1.083, 5.178, 8.707], [6.45, 5.825, 8.238], [5.37, 0.556, 8.268], [2.156, 3.416, 19.645], [5.161, -0.284, 15.111], [7.464, 3.377, 22.884], [5.127, 2.107, 14.691], [3.465, -0.564, 19.813], [2.542, 4.725, 21.046], [7.465, 7.158, 24.262], [0.47, 5.911, 22.681], [3.965, 3.383, 22.893], [5.715, 4.494, 23.167], [3.963, 7.161, 24.268], [8.201, 8.518, 18.842], [5.715, -0.751, 23.175], [0.465, 3.382, 22.893], [9.214, 0.612, 24.655], [10.149, 0.597, 16.522], [2.214, 0.617, 24.662], [3.964, 1.913, 24.286], [5.715, 0.614, 24.653], [3.138, 7.749, 17.366], [6.284, 8.57, 18.78], [0.428, 2.554, 20.159], [2.215, 8.309, 24.699], [2.214, 3.061, 24.706], [9.182, 3.853, 14.435], [3.409, 7.607, 19.449], [9.211, 3.057, 24.704], [0.467, 8.636, 22.883], [3.957, 0.664, 22.7], [5.981, 6.949, 20.004], [2.213, 5.867, 24.646], [2.028, 9.699, 21.092], [7.463, 0.659, 22.698], [2.649, 1.344, 19.605], [1.244, 7.284, 16.761], [0.479, -0.162, 18.788], [5.453, 4.529, 16.102], [0.876, 5.308, 17.038], [7.423, 6.272, 14.756], [3.953, 5.912, 22.682], [6.027, 1.116, 16.496], [0.466, 7.159, 24.267], [5.717, 8.305, 24.694], [2.215, -0.745, 23.18], [7.465, 8.632, 22.876], [9.196, 6.431, 16.772], [2.153, 3.143, 17.588], [3.963, 8.636, 22.883], [0.598, 0.603, 20.669], [0.464, 1.912, 24.287], [9.435, 3.631, 19.146], [9.216, 5.862, 24.635], [7.309, 5.501, 20.495], [9.215, 4.493, 23.167], [2.214, 4.499, 23.171], [4.103, 5.941, 20.54], [5.656, 4.626, 21.03], [5.718, 3.059, 24.705], [3.361, 8.161, 15.359], [9.297, -0.163, 20.689], [5.713, 5.865, 24.633], [0.466, 0.664, 22.7], [7.464, 1.91, 24.283], [0.798, 4.88, 18.957], [6.788, -0.063, 17.836], [9.213, 8.302, 24.692], [10.178, 7.914, 14.589], [4.572, 4.08, 14.061], [9.216, -0.751, 23.176], [3.094, 9.769, 17.812], [7.463, 5.906, 22.679], [8.941, -0.081, 18.65], [4.375, 6.061, 13.691], [7.877, 4.394, 16.328], [5.353, 9.7, 20.179], [7.699, 4.723, 18.637], [1.619, 0.892, 17.353], [3.966, 3.945, 17.08], [5.268, 7.757, 17.179], [1.782, 7.294, 14.31], [7.547, 2.169, 15.944], [3.144, 3.328, 12.876], [7.636, 8.818, 15.725], [4.739, 2.267, 17.47], [3.012, 5.639, 16.995], [2.851, 0.9, 14.013], [8.67, 7.428, 15.392], [3.164, 3.601, 15.473], [5.454, 7.914, 14.953], [4.563, 6.813, 11.655], [9.015, 4.532, 20.933], [9.351, 1.492, 14.848], [0.94, 5.237, 14.742], [8.64, 1.873, 18.846], [4.002, 4.469, 18.939]]}, "run_times": ["melt and quench of 2 cells with the learned potential PET-MAD, 64 runs (167 atoms): 2,083 to 6,681 s each on 4 vCPUs (AMD EPYC, Intel Xeon).", "r²SCAN relaxation, 128 runs (167 atoms): 107 to 625 s each on 16 vCPUs (AMD EPYC, Intel Xeon).", "HSE06 single point, 4 runs (167 atoms): 434 to 575 s each on 16 vCPUs (AMD EPYC)."]}